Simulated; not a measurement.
{"formula": "Mg2P2Se6", "space_group": "R-3", "property": "point defect", "of": {"defect": "Mg vacancy"}, "method": {"name": "HSE06 supercell at one k-point, with the atoms held where r²SCAN+rVV10 left them after a search in PBEsol, and corrected for its size", "program": "VASP 6.6.1, with our DFT code for the band gap and the permittivities, and pydefect 0.10.1 for the correction", "known_error": "This sort of defect wasn't checked systematically, but donors' levels deeper than 0.1 eV were 0.3 eV from measured ones on average, and anion vacancies' 0.5 eV."}, "notes": ["Charges from +2 to −2 were calculated, in a supercell of 50 atoms whose images lie 10.0 Å apart. There, at one mean-value k-point, away from Γ, VASP relaxed 17 defect structures with PBEsol, and then, with r²SCAN+rVV10, the best at each charge that the defect held. A relaxation stops, often at its first step in the second functional, once it is predicted to gain under 4 meV more in the first or 8 meV in the second, and that gain is counted. One that runs out of steps may have up to 50 meV left. The size correction (after Kumagai and Oba) uses a static permittivity of 5.0 to 10.5 by axis.", "The remaining notes are on the crystal's structure and ground state.", "The gap in r²SCAN+rVV10 is typically 20 to 30% too narrow, by our tests."], "caution": "Some of these results are doubtful; see the notes after them.", "values": {"host_band_gap_eV": 3.01, "stable_charges": [1, 0, -2], "further_charges_may_be_stable": true, "transition_levels": [{"charges": "+1/0", "above_valence_band_eV": 0.12, "below_conduction_band_eV": 2.88}, {"charges": "0/-2", "above_valence_band_eV": 0.94, "below_conduction_band_eV": 2.06}]}, "structure": {"cell": {"a": 6.394, "c": 20.234}, "sites": [["Mg", "6c", 0, 0, 0.1678], ["P", "6c", 0, 0, 0.4451], ["Se", "18f", 0.0016, 0.3384, 0.2514]], "relaxed_in": "r²SCAN+rVV10", "starting_structure": "a measured one from the Crystallography Open Database"}, "ground_state": {"method": "r²SCAN+rVV10", "program": "our DFT code", "energy_above_hull_meV_per_atom": 0, "magnetic_order": "none"}, "notes_on_the_results": {"notes": ["VASP then ran HSE06 on five of the defect's structures and on the perfect cell, with the atoms held. Those are the states that were stable in r²SCAN or might become so, and the hybrid hasn't tested any other charge. The valence-band top is the perfect cell's highest level, moved by r²SCAN's step from its k-point to the true top, and the gap of 3.0 eV is HSE06's by our DFT code.", "As the Fermi level rises through the gap, the defect's charge goes from +1 to 0, then −2. (+1/0) lies 0.12 eV above the valence-band top and 2.88 eV below the conduction-band bottom. (0/−2) lies 0.94 eV above the valence-band top and 2.06 eV below the conduction-band bottom. It takes more than one electron at once, but there the charge −1 lies 0.05 eV higher, so near that a negative U isn't shown.", "Counting from the valence-band top, the study from r²SCAN+rVV10's energies, in the same gap, has (+1/0) at 0.28 eV; (0/−1) at 0.67 eV; (−1/−2) at 1.05 eV. Not all of that study's levels are settled.", "At a charge of 0, its 6 nearest Se (at first 2.74 Å away) move by up to 0.2 Å outwards and 0.8 Å inwards. At a charge of +1, with one unpaired electron and 61% of the atoms' spin on three Se, its 6 nearest Se (at first 2.74 Å away) move by up to 0.2 Å outwards and 0.8 Å inwards. At a charge of −2, its 6 nearest Se (at first 2.74 Å away) move by under 0.05 Å on average.", "The study in r²SCAN has these doubts, which the hybrid hasn't tested. Two or more of the vacancy's holes can bond the anions around it in many ways, and the search began from few of those. In our tests on cations' vacancies a wider one lowered some states by over 1 eV, and changed the stable charges of 25 of 38, mostly by adding a positive one low in the gap. So at the charges that hold that many holes the energy may be too high, and a stable charge or a level may be missing or wrong.", "HSE06 often makes so wide a gap too narrow, by a few tenths of an eV or, in the widest, by over 2 eV, so levels may lie further from one edge or both than is given, and one just inside the true gap may be missed."]}, "run_times": {"this_property": ["Our DFT code, r²SCAN single point, 2 runs (10 atoms): 6 s (50 k-points) and 24 s (196 k-points) on 4 vCPUs (Intel Xeon).", "Our DFT code, r²SCAN single point with band energies, 4 runs (10 atoms): from 7 s (50 k-points, bands at 45 k-points) to 22 s (50 k-points, bands at 65 k-points) on 4 vCPUs, summing to 48 s.", "Our DFT code, HSE06 single point with band energies (10 atoms, 50 k-points, bands at 4 k-points): 74 s on 16 vCPUs (AMD EPYC).", "Our DFT code, r²SCAN DFPT Γ-point phonons, permittivity and Born charges with their ground state (10 atoms, 81 k-points, further k-points of its own for the field's response): 52 s on 16 vCPUs (AMD EPYC).", "pydefect, finite-size charge corrections, 20 runs: 2 to 3 s each on 4 vCPUs, summing to 42 s.", "Its runs, timed or not, include those on the perfect crystal, and the semilocal search for the defect's structures."]}}